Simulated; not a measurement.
{"formula": "YFeAl", "space_group": "Amm2", "property": "relaxed structure and formation energy", "method": {"name": "r²SCAN", "program": "dft", "known_error": "On magnetic metals in our tests, it missed measured formation enthalpies by 0.08 eV per atom and volumes by 2% on average. Its competing phases and elements may have used any of our builds. Put on one zero, their energies agreed within 0.13 meV per atom in nine of ten, but about one magnetic run in fifty ended in another state."}, "notes": ["A learned potential took the relaxation's first steps, and DFT finished it. No distortion of lower symmetry was looked for, except any that an order of spins or orbitals brings, so the crystal may be unstable against one.", "The hull is built from a list of measured and predicted phases of these elements, in the same method. Most of those were relaxed by a learned potential and then loosely by DFT, which in a few left the potential's cell as it was.", "In our tests the cohesive energies of 22 transition metals missed by 0.4 eV per atom on average, and a compound carries its elements' errors in proportion.", "The states at the Fermi level are averaged over about 0.1 eV.", "A label such as Y1 counts that element's sites, in the structure's order.", "The formation energy is relative to hcp Y (ferromagnetic in r²SCAN, unlike the real metal; the moments lower that metal by about 40 meV per Y atom), ferromagnetic bcc Fe and fcc Al.", "r²SCAN puts the magnetic metals Cr, Fe and Co too low in energy beside many of their compounds, so one that has been made can seem unstable, most of all where that element is among its competing phases. In our tests, the formation energies of CoSb, Co₂P, Zr₂Co, HfCo₂, FeGe, FeSi and Cr₃Si lay about 0.1 to 0.2 eV per atom above measured ones, but those of Pt's alloys with Cr or Fe (CrPt₃, FePt, FePt₃ and Fe₃Pt) lay about as far below.", "r²SCAN can give a metal moments that are too large, or that the real one lacks, and can choose the wrong order."], "structure": {"cell": {"a": 8.786, "b": 5.437, "c": 9.329}, "sites": [["Y", "4c", 0.1769, 0, 0], ["Y", "4c", 0.3054, 0, 0.3349], ["Fe", "2a", 0, 0, 0.4947], ["Fe", "2b", 0.5, 0, 0.8303], ["Fe", "4d", 0, 0.2341, 0.2592], ["Al", "4c", 0.2384, 0, 0.6717], ["Al", "4e", 0.5, 0.2459, 0.0798]], "relaxed_in": "r²SCAN", "before_relaxation": {"source": "a calculated one from the Alexandria database", "space_group": "Amm2", "cell": {"a": 8.739, "b": 5.405, "c": 9.224}, "sites": [["Y", "4c", 0.1764, 0, 0], ["Y", "4c", 0.3047, 0, 0.3352], ["Fe", "2a", 0, 0, 0.4954], ["Fe", "2b", 0.5, 0, 0.8349], ["Fe", "4d", 0, 0.2306, 0.2575], ["Al", "4c", 0.2332, 0, 0.6736], ["Al", "4e", 0.5, 0.2477, 0.0817]]}}, "values": {"formation_energy_eV_per_atom": -0.269, "energy_above_hull_meV_per_atom": 50, "cohesive_energy_eV_per_atom": 4.4, "band_gap_eV": 0.0, "states_at_fermi_level_per_eV_per_atom": 0.6, "unenhanced_sommerfeld_coefficient_mJ_per_K2_per_mol_of_atoms": 1.42, "density_g_per_cm3": 5.12, "volume_Å3_per_atom": 18.57, "magnetic_order": "ferrimagnetic", "kind_of_order_is_decided_in_this_method": true, "net_moment_μB_per_formula_unit": 0.7, "dimensions_of_bonding": 3, "is_polar": true, "nearest_neighbours_Å": {"Fe–Fe": 2.54, "Al–Al": 2.67, "Fe–Al": 2.67, "Y–Fe": 3.05}, "neighbours": {"Y1": "7 Fe at 3.09 to 3.25 Å, 4 Y (1 at 3.11 and 3 at 3.32 Å) and 5 Al (1 at 3.11, 2 at 3.20 and 2 at 3.23 Å)", "Y2": "5 Fe (2 at 3.05, 1 at 3.07 and 2 at 3.21 Å), 7 Al (4 at 3.17, 1 at 3.20 and 2 at 3.22 Å) and 4 Y (3 at 3.32 and 1 at 3.42 Å)", "Fe1 and Fe3": "4 Fe (2 at 2.54 to 2.55 and 2 at 2.86 to 2.89 Å), 2 Al at 2.67 Å and 6 Y at 3.05 to 3.14 Å [icosahedron]", "Fe2": "6 Al (2 at 2.68, 2 at 2.71 and 2 at 2.73 Å) and 6 Y (4 at 3.21 and 2 at 3.25 Å) [icosahedron]", "Al1": "4 Fe (3 at 2.67 and 1 at 2.73 Å), 2 Al at 2.82 Å and 6 Y (1 at 3.11, 2 at 3.17 and 3 at 3.20 Å) [icosahedron]", "Al2": "4 Al (1 at 2.67, 1 at 2.76 and 2 at 2.82 Å), 2 Fe at 2.68 and 2.71 Å and 6 Y (2 at 3.17, 2 at 3.22 and 2 at 3.23 Å) [icosahedron]"}, "lowest_mixture_of_other_formulas": [{"formula": "YAl", "space_group": "Pbcm", "share_of_atoms": 0.667, "formation_energy_eV_per_atom": -0.479, "structure_is_by_analogy": true}, {"formula": "Fe", "share_of_atoms": 0.333}], "energy_above_that_mixture_meV_per_atom": 50}, "measured": ["Measured on YFeAl (MgZn2 type, P63/mmc): saturation moment per atom 0.033 μB."], "notes_on_the_results": {"notes": ["Another structure of this formula, one from the Materials Project in space group Amm2 too but with its atoms arranged differently, lies 18 meV per atom below the crystal. That structure has a formation energy of −0.287 eV per atom and 18.7 Å³ per atom, and is listed with 12 atoms in its primitive cell. On its own mesh of k-points, that structure's gap is zero in r²SCAN."]}, "run_times": {"relaxation_and_ground_state": ["The learned potential PET-OMat, first guess at the structure, which DFT may not use (12 atoms): 35 s on 4 vCPUs (AMD EPYC).", "r²SCAN single point (12 atoms, 48 k-points, spin-polarised): 63 s on 4 vCPUs (Intel Xeon).", "r²SCAN single point (12 atoms, 216 k-points, spin-polarised, light settings): 28 s on 16 vCPUs (AMD EPYC).", "r²SCAN relaxation, 4 runs (12 atoms, spin-polarised): from 28 s (180 k-points, 6 steps) to 69 s (384 k-points, 5 steps) on 16 vCPUs, summing to 3.0 min.", "r²SCAN single point (12 atoms, 216 k-points, light settings): 25 s on 4 vCPUs (Intel Xeon).", "r²SCAN single point, 22 runs (spin-polarised): from 13 s (12 atoms, 216 k-points, light settings) to 67 s (24 atoms, 120 k-points, light settings) on 16 vCPUs, summing to 14 min.", "r²SCAN single point with band energies (12 atoms, 500 k-points, bands at 188 k-points, spin-polarised): 40 s on 16 vCPUs (AMD EPYC).", "Together these used 4.9 vCPU-hours."]}}